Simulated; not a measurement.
{"material": "InP₀.₆₂₅Sb₀.₃₇₅/CdSe on InP₀.₄₃₇₅Sb₀.₅₆₂₅(110)", "family": "junctions between semiconductors of different families", "design": {"substrate": "InP0.4375Sb0.5625", "face": "110", "first": "InP0.625Sb0.375", "second": "CdSe"}, "junction": "InP₀.₆₂₅Sb₀.₃₇₅/CdSe on InP₀.₄₃₇₅Sb₀.₅₆₂₅(110)", "substrate": "InP0.4375Sb0.5625", "face": "110", "method": "VASP. Each layer is strained to the substrate's lattice and relaxed in r²SCAN+rVV10. Its band edges are HSE06's, plus the shift that spin–orbit coupling gives the valence edge in r²SCAN. A superlattice of the two, relaxed in r²SCAN, lines them up. An alloy's conduction edge is the centre of its lowest unfolded valley. Its valence edge comes from the centre of its cell's three top levels, split again by the standard three-band formula, with its parents' calculated splitting under this strain and the cell's own strength of spin–orbit coupling.", "check_against_measurements": {"summary": "Against 14 measured junctions between families, the barrier for holes missed by 0.38 eV on average and by up to 0.75. Ten have germanium or its tin alloy as one side, six of them from one laboratory, and all ten steps came out too large in size. Only two join a III–V to a II–VI, and both came out about 0.2 eV too small. The other two, with silicon and copper chloride, came out 0.6 eV too small, and silicon-rich layers were left out of these rules after that was seen. Ten were measured on (001), where the offset depends on the interface's make-up, and all were calculated on (110). Barriers for electrons missed by 0.34 on average, their changes were no better than predicting none, and the gaps weren't scored.", "properties": {"barrier for holes": {"bar": "missed, with values 0.38 eV off on average against a bar of 0.34, though its error in a change is 0.17 where predicting no change has 0.49", "least_change_taken_as_resolved": "0.65 eV"}}, "failed": {"barrier for electrons": "an error in a change of 0.34 eV, against a bar of 0.17 and 0.33 for predicting no change"}}, "limits": "The atoms are at rest and the interfaces abrupt. Each layer is taken as coherent and uniform, whether or not it could be grown so. This method's gaps are mostly too small, by up to about 0.3 eV in cubic III–V compounds, 0.5 in cubic II–VI ones and 0.9 in ZnO, so it can close a narrow gap that is really open. Real interfaces between families mix and dope each other, which is left out. Against the centre of the top levels in cells of 256 atoms, in r²SCAN without spin–orbit coupling, an alloy's valence edge was mostly within 0.04 eV, but up to 0.12 too low in alloys of very unlike anions, whose highest, partly localised level lay up to 0.18 above it. The small cell also mixes the valleys, so the conduction edge can lie 0.3 eV above the cell's lowest level, and is then uncertain by about 0.1.", "definition": "A barrier is the step in energy that a carrier meets in passing from the first layer into the second, as the mean of the superlattice's two interfaces. For electrons it is the second layer's conduction edge less the first's, and for holes the first layer's valence edge less the second's.", "barriers_eV": {"HSE06": {"electrons": 0.05, "holes": 0.965}, "HSE06 with spin–orbit coupling": {"electrons": 0.05, "holes": 0.974}}, "alignment_as_calculated": "of type I, with both carriers in the first layer, though its smaller barrier is near enough to zero for the method's error to change the type", "first_layer": {"material": "InP0.625Sb0.375", "cell": "one special quasirandom structure of 32 atoms", "unstrained_a_by_Vegards_law_A": 6.126, "mean_strain_in_plane_percent": 1.96, "strain_along_growth_axis_percent": -1.35, "mean_tensile_stress_in_plane_GPa": 2.3, "mean_bond_lengths_A": {"In–P": 2.604, "In–Sb": 2.806}, "band_gap_eV": {"HSE06": 0.295, "HSE06 with spin–orbit coupling": 0.214}, "HSE06_valleys_above_conduction_edge_eV": {"Γ": [0.0], "L": [0.83, 0.83, 1.1, 1.11], "X": [1.5, 1.5, 1.39], "Δ": [1.51, 1.51, 1.47]}, "splitting_of_top_two_valence_bands_from_its_parents_under_this_strain_eV": 0.16, "small_cells_own_highest_level_above_the_valence_edge_eV": 0.154, "structure_before_relaxing": {"cell_A": [[8.833, 0.0, 0.0], [0.0, 12.492, 0.0], [0.0, 0.0, 8.563]], "symbols": ["In", "P", "In", "P", "In", "P", "In", "P", "In", "P", "In", "P", "In", "P", "In", "Sb", "In", "P", "In", "P", "In", "P", "In", "Sb", "In", "Sb", "In", "Sb", "In", "Sb", "In", "Sb"], "positions_A": [[0.0, 0.0, 1.07], [0.0, 1.562, 3.211], [2.208, 3.123, 3.211], [2.208, 4.684, 1.07], [0.0, 0.0, 5.352], [0.0, 1.562, 7.493], [2.208, 3.123, 7.493], [2.208, 4.684, 5.352], [0.0, 6.246, 1.07], [0.0, 7.808, 3.211], [2.208, 9.369, 3.211], [2.208, 10.93, 1.07], [0.0, 6.246, 5.352], [0.0, 7.808, 7.493], [2.208, 9.369, 7.493], [2.208, 10.93, 5.352], [4.417, 0.0, 1.07], [4.417, 1.562, 3.211], [6.625, 3.123, 3.211], [6.625, 4.684, 1.07], [4.417, 0.0, 5.352], [4.417, 1.562, 7.493], [6.625, 3.123, 7.493], [6.625, 4.684, 5.352], [4.417, 6.246, 1.07], [4.417, 7.808, 3.211], [6.625, 9.369, 3.211], [6.625, 10.93, 1.07], [4.417, 6.246, 5.352], [4.417, 7.808, 7.493], [6.625, 9.369, 7.493], [6.625, 10.93, 5.352]]}, "structure_after_relaxing": {"cell_A": [[8.833, 0.0, 0.0], [0.0, 12.492, 0.0], [0.0, 0.0, 8.546]], "symbols": ["In", "P", "In", "P", "In", "P", "In", "P", "In", "P", "In", "P", "In", "P", "In", "Sb", "In", "P", "In", "P", "In", "P", "In", "Sb", "In", "Sb", "In", "Sb", "In", "Sb", "In", "Sb"], "positions_A": [[0.123, 0.132, 1.068], [0.037, 1.661, 3.154], [2.182, 3.137, 3.189], [2.176, 4.622, 1.068], [0.004, 0.293, 5.341], [0.037, 1.661, 7.529], [2.182, 3.137, 7.494], [2.133, 4.602, 5.341], [0.023, 6.15, 1.068], [0.073, 7.735, 3.157], [2.079, 9.397, 3.053], [2.15, 11.035, 1.068], [0.15, 6.297, 5.341], [0.073, 7.735, 7.525], [2.079, 9.397, 7.63], [2.166, 11.025, 5.341], [4.262, 0.077, 1.068], [4.37, 1.655, 3.156], [6.639, 3.01, 3.07], [6.682, 4.615, 1.068], [4.411, 0.227, 5.341], [4.37, 1.655, 7.527], [6.639, 3.01, 7.612], [6.653, 4.652, 5.341], [4.432, 5.916, 1.068], [4.378, 7.758, 3.152], [6.788, 9.22, 3.205], [6.651, 11.011, 1.069], [4.223, 6.068, 5.341], [4.378, 7.758, 7.53], [6.788, 9.22, 7.479], [6.67, 11.021, 5.342]]}}, "second_layer": {"material": "CdSe", "cell": "four atoms", "unstrained_a_by_Vegards_law_A": 6.115, "mean_strain_in_plane_percent": 2.14, "strain_along_growth_axis_percent": -2.2, "mean_tensile_stress_in_plane_GPa": 1.6, "mean_bond_lengths_A": {"Cd–Se": 2.667}, "band_gap_eV": {"HSE06": 1.31, "HSE06 with spin–orbit coupling": 1.238}, "HSE06_valleys_above_conduction_edge_eV": {"Γ": [0.0], "L": [1.76, 1.76, 2.0, 2.0], "X": [2.55, 2.55, 2.49], "Δ": [2.65, 2.65, 2.59]}, "r2SCAN_splitting_of_top_two_valence_bands_eV": 0.149, "structure_before_relaxing": {"cell_A": [[4.417, 0.0, 0.0], [0.0, 6.246, 0.0], [0.0, 0.0, 4.269]], "symbols": ["Cd", "Se", "Cd", "Se"], "positions_A": [[0.0, 0.0, 1.067], [0.0, 1.562, 3.202], [2.208, 3.123, 3.202], [2.208, 4.684, 1.067]]}, "structure_after_relaxing": {"cell_A": [[4.417, 0.0, 0.0], [0.0, 6.246, 0.0], [0.0, 0.0, 4.229]], "symbols": ["Cd", "Se", "Cd", "Se"], "positions_A": [[-0.0, -0.028, 1.057], [0.0, 1.589, 3.172], [2.208, 3.095, 3.172], [2.208, 4.712, 1.057]]}}, "superlattice_before_relaxing": {"cell_A": [[8.833, 0.0, 0.0], [0.0, 12.492, 0.0], [0.0, 0.0, 34.008]], "symbols": ["In", "P", "In", "P", "In", "P", "In", "P", "In", "P", "In", "P", "In", "P", "In", "Sb", "In", "P", "In", "P", "In", "P", "In", "Sb", "In", "Sb", "In", "Sb", "In", "Sb", "In", "Sb", "In", "P", "In", "P", "In", "P", "In", "P", "In", "P", "In", "P", "In", "P", "In", "Sb", "In", "P", "In", "P", "In", "P", "In", "Sb", "In", "Sb", "In", "Sb", "In", "Sb", "In", "Sb", "Cd", "Se", "Cd", "Se", "Cd", "Se", "Cd", "Se", "Cd", "Se", "Cd", "Se", "Cd", "Se", "Cd", "Se", "Cd", "Se", "Cd", "Se", "Cd", "Se", "Cd", "Se", "Cd", "Se", "Cd", "Se", "Cd", "Se", "Cd", "Se", "Cd", "Se", "Cd", "Se", "Cd", "Se", "Cd", "Se", "Cd", "Se", "Cd", "Se", "Cd", "Se", "Cd", "Se", "Cd", "Se", "Cd", "Se", "Cd", "Se", "Cd", "Se", "Cd", "Se", "Cd", "Se", "Cd", "Se", "Cd", "Se"], "positions_A": [[0.123, 0.132, 1.068], [0.037, 1.661, 3.154], [2.182, 3.137, 3.189], [2.176, 4.622, 1.068], [0.004, 0.293, 5.341], [0.037, 1.661, 7.529], [2.182, 3.137, 7.494], [2.133, 4.602, 5.341], [0.023, 6.15, 1.068], [0.073, 7.735, 3.157], [2.079, 9.397, 3.053], [2.15, 11.035, 1.068], [0.15, 6.297, 5.341], [0.073, 7.735, 7.525], [2.079, 9.397, 7.63], [2.166, 11.025, 5.341], [4.262, 0.077, 1.068], [4.37, 1.655, 3.156], [6.639, 3.01, 3.07], [6.682, 4.615, 1.068], [4.411, 0.227, 5.341], [4.37, 1.655, 7.527], [6.639, 3.01, 7.612], [6.653, 4.652, 5.341], [4.432, 5.916, 1.068], [4.378, 7.758, 3.152], [6.788, 9.22, 3.205], [6.651, 11.011, 1.069], [4.223, 6.068, 5.341], [4.378, 7.758, 7.53], [6.788, 9.22, 7.479], [6.67, 11.021, 5.342], [0.123, 0.132, 9.614], [0.037, 1.661, 11.7], [2.182, 3.137, 11.735], [2.176, 4.622, 9.615], [0.004, 0.293, 13.887], [0.037, 1.661, 16.075], [2.182, 3.137, 16.04], [2.133, 4.602, 13.888], [0.023, 6.15, 9.614], [0.073, 7.735, 11.703], [2.079, 9.397, 11.599], [2.15, 11.035, 9.614], [0.15, 6.297, 13.887], [0.073, 7.735, 16.072], [2.079, 9.397, 16.176], [2.166, 11.025, 13.888], [4.262, 0.077, 9.614], [4.37, 1.655, 11.702], [6.639, 3.01, 11.617], [6.682, 4.615, 9.614], [4.411, 0.227, 13.888], [4.37, 1.655, 16.073], [6.639, 3.01, 16.158], [6.653, 4.652, 13.887], [4.432, 5.916, 9.614], [4.378, 7.758, 11.699], [6.788, 9.22, 11.751], [6.651, 11.011, 9.615], [4.223, 6.068, 13.887], [4.378, 7.758, 16.076], [6.788, 9.22, 16.025], [6.67, 11.021, 13.888], [0.0, 12.464, 18.15], [0.0, 1.589, 20.264], [2.208, 3.095, 20.264], [2.208, 4.712, 18.15], [0.0, 12.464, 22.378], [0.0, 1.589, 24.493], [2.208, 3.095, 24.493], [2.208, 4.712, 22.378], [0.0, 12.464, 26.607], [0.0, 1.589, 28.722], [2.208, 3.095, 28.722], [2.208, 4.712, 26.607], [0.0, 12.464, 30.836], [0.0, 1.589, 32.951], [2.208, 3.095, 32.951], [2.208, 4.712, 30.836], [0.0, 6.218, 18.15], [0.0, 7.835, 20.264], [2.208, 9.341, 20.264], [2.208, 10.958, 18.15], [0.0, 6.218, 22.378], [0.0, 7.835, 24.493], [2.208, 9.341, 24.493], [2.208, 10.958, 22.378], [0.0, 6.218, 26.607], [0.0, 7.835, 28.722], [2.208, 9.341, 28.722], [2.208, 10.958, 26.607], [0.0, 6.218, 30.836], [0.0, 7.835, 32.951], [2.208, 9.341, 32.951], [2.208, 10.958, 30.836], [4.417, 12.464, 18.15], [4.417, 1.589, 20.264], [6.625, 3.095, 20.264], [6.625, 4.712, 18.15], [4.417, 12.464, 22.378], [4.417, 1.589, 24.493], [6.625, 3.095, 24.493], [6.625, 4.712, 22.378], [4.417, 12.464, 26.607], [4.417, 1.589, 28.722], [6.625, 3.095, 28.722], [6.625, 4.712, 26.607], [4.417, 12.464, 30.836], [4.417, 1.589, 32.951], [6.625, 3.095, 32.951], [6.625, 4.712, 30.836], [4.417, 6.218, 18.15], [4.417, 7.835, 20.264], [6.625, 9.341, 20.264], [6.625, 10.958, 18.15], [4.417, 6.218, 22.378], [4.417, 7.835, 24.493], [6.625, 9.341, 24.493], [6.625, 10.958, 22.378], [4.417, 6.218, 26.607], [4.417, 7.835, 28.722], [6.625, 9.341, 28.722], [6.625, 10.958, 26.607], [4.417, 6.218, 30.836], [4.417, 7.835, 32.951], [6.625, 9.341, 32.951], [6.625, 10.958, 30.836]]}, "superlattice_after_relaxing": {"cell_A": [[8.833, 0.0, 0.0], [0.0, 12.492, 0.0], [0.0, 0.0, 34.008]], "symbols": ["In", "P", "In", "P", "In", "P", "In", "P", "In", "P", "In", "P", "In", "P", "In", "Sb", "In", "P", "In", "P", "In", "P", "In", "Sb", "In", "Sb", "In", "Sb", "In", "Sb", "In", "Sb", "In", "P", "In", "P", "In", "P", "In", "P", "In", "P", "In", "P", "In", "P", "In", "Sb", "In", "P", "In", "P", "In", "P", "In", "Sb", "In", "Sb", "In", "Sb", "In", "Sb", "In", "Sb", "Cd", "Se", "Cd", "Se", "Cd", "Se", "Cd", "Se", "Cd", "Se", "Cd", "Se", "Cd", "Se", "Cd", "Se", "Cd", "Se", "Cd", "Se", "Cd", "Se", "Cd", "Se", "Cd", "Se", "Cd", "Se", "Cd", "Se", "Cd", "Se", "Cd", "Se", "Cd", "Se", "Cd", "Se", "Cd", "Se", "Cd", "Se", "Cd", "Se", "Cd", "Se", "Cd", "Se", "Cd", "Se", "Cd", "Se", "Cd", "Se", "Cd", "Se", "Cd", "Se", "Cd", "Se", "Cd", "Se", "Cd", "Se"], "positions_A": [[0.114, 0.096, 1.197], [0.033, 1.772, 3.146], [2.194, 3.252, 3.2], [2.189, 4.727, 1.1], [-0.001, 0.401, 5.336], [0.037, 1.763, 7.52], [2.188, 3.236, 7.496], [2.138, 4.704, 5.355], [0.006, 6.152, 1.209], [0.07, 7.833, 3.193], [2.068, 9.494, 3.046], [2.175, 11.075, 1.042], [0.149, 6.392, 5.361], [0.071, 7.842, 7.522], [2.083, 9.494, 7.613], [2.16, 11.127, 5.332], [4.281, 0.047, 1.279], [4.373, 1.762, 3.205], [6.625, 3.127, 3.028], [6.653, 4.725, 1.024], [4.414, 0.318, 5.367], [4.374, 1.755, 7.527], [6.638, 3.113, 7.599], [6.66, 4.741, 5.323], [4.42, 6.052, 1.022], [4.381, 7.882, 3.106], [6.797, 9.329, 3.171], [6.637, 11.025, 0.976], [4.234, 6.163, 5.288], [4.383, 7.855, 7.491], [6.788, 9.328, 7.477], [6.674, 11.116, 5.328], [0.123, 0.22, 9.592], [0.042, 1.773, 11.656], [2.19, 3.255, 11.712], [2.177, 4.737, 9.599], [0.002, 0.392, 13.821], [0.019, 1.692, 16.022], [2.192, 3.107, 15.908], [2.14, 4.715, 13.873], [0.019, 6.254, 9.595], [0.073, 7.835, 11.671], [2.083, 9.49, 11.587], [2.154, 11.126, 9.599], [0.143, 6.411, 13.85], [0.04, 7.854, 15.994], [2.099, 9.379, 16.054], [2.168, 11.129, 13.862], [4.264, 0.169, 9.593], [4.372, 1.766, 11.648], [6.639, 3.12, 11.593], [6.679, 4.726, 9.593], [4.415, 0.319, 13.795], [4.392, 1.693, 15.972], [6.633, 3.016, 16.035], [6.658, 4.765, 13.862], [4.432, 6.036, 9.601], [4.373, 7.84, 11.723], [6.782, 9.304, 11.781], [6.649, 11.096, 9.636], [4.237, 6.185, 13.955], [4.405, 7.819, 16.192], [6.763, 9.331, 16.047], [6.669, 11.126, 13.91], [0.003, 12.538, 17.972], [-0.001, 1.452, 20.261], [2.198, 2.948, 20.263], [2.168, 4.585, 18.134], [0.003, 12.355, 22.387], [0.002, 1.489, 24.499], [2.205, 3.001, 24.487], [2.205, 4.602, 22.353], [0.002, 12.378, 26.625], [-0.003, 1.477, 28.759], [2.204, 2.98, 28.737], [2.204, 4.599, 26.619], [0.003, 12.357, 30.883], [0.026, 1.561, 32.967], [2.198, 3.155, 33.101], [2.205, 4.596, 30.847], [0.006, 6.237, 17.979], [-0.004, 7.727, 20.215], [2.203, 9.24, 20.279], [2.183, 10.948, 18.196], [0.002, 6.125, 22.352], [0.002, 7.723, 24.491], [2.203, 9.247, 24.516], [2.211, 10.854, 22.393], [0.003, 6.124, 26.628], [0.0, 7.737, 28.757], [2.205, 9.255, 28.747], [2.206, 10.867, 26.629], [0.01, 6.111, 30.871], [0.04, 7.717, 33.033], [2.213, 9.391, 33.111], [2.213, 10.856, 30.874], [4.407, 12.512, 17.915], [4.418, 1.458, 20.207], [6.634, 2.949, 20.322], [6.679, 4.58, 18.201], [4.413, 12.374, 22.357], [4.414, 1.488, 24.49], [6.627, 2.994, 24.512], [6.625, 4.611, 22.395], [4.414, 12.381, 26.627], [4.418, 1.48, 28.771], [6.627, 2.989, 28.741], [6.628, 4.608, 26.628], [4.414, 12.383, 30.917], [4.392, 1.554, 33.046], [6.638, 3.111, 33.063], [6.624, 4.613, 30.846], [4.425, 6.05, 18.296], [4.419, 7.742, 20.362], [6.629, 9.255, 20.27], [6.646, 10.937, 18.173], [4.412, 6.109, 22.451], [4.412, 7.74, 24.542], [6.627, 9.236, 24.485], [6.622, 10.863, 22.381], [4.413, 6.104, 26.633], [4.416, 7.751, 28.719], [6.628, 9.252, 28.674], [6.626, 10.876, 26.578], [4.402, 6.099, 30.788], [4.365, 7.705, 32.918], [6.61, 9.213, 32.89], [6.619, 10.86, 30.787]]}, "run_times": ["r²SCAN+rVV10 relaxation of a strained layer in VASP, 2 runs (4 to 32 atoms): 135 to 2,484 s each on 16 vCPUs (AMD EPYC).", "r²SCAN and HSE06 levels of a strained layer in VASP, 2 runs (4 to 32 atoms): 185 to 2,562 s each on 16 vCPUs (AMD EPYC).", "r²SCAN levels of a strained layer, without and with spin–orbit coupling, in VASP, 2 runs (4 to 32 atoms): 55 to 879 s each on 16 vCPUs (AMD EPYC, Intel Xeon).", "r²SCAN relaxation of the superlattice in VASP (128 atoms): 4,369 s on 60 vCPUs (AMD EPYC)."]}